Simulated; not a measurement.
{"formula": "Au2PdIn", "space_group": "P4/mmm", "property": "surface energy and work function", "of": {"face": "(1 0 0)", "terminations": ["AuIn, with AuPd at 2.04 Å beneath it as cut", "AuPd, with AuIn at 2.04 Å beneath it as cut"]}, "method": {"name": "r²SCAN on a slab", "program": "dft", "known_error": "In our r²SCAN tests, work functions were 0.2 eV too low on average and up to 0.7 (37 faces of 16 crystals), and five elements' mean surface energies within 21% of measurement; compounds' are untested."}, "notes": ["The surface stress is rough: in our test on one face of a metal, it went from 0.8 to 1.9 N/m with the mesh and the thickness.", "The cut breaks 11.7 Au–Au (2.88 Å), 11.7 Au–In (2.93 Å), 11.7 Au–Pd (2.93 Å) and 11.7 Pd–In (2.88 Å) bonds per nm², for the two new faces together.", "The slab's two sides differ, so its energy and stress are their means, and any pair of numbers is in the order of the terminations.", "The slab is bare and stoichiometric. A learned potential (PET-OMat) chose its cut and starting positions, from which r²SCAN relaxed it, with its middle held. A reconstruction may have been missed, and no other thickness was tried.", "The values leave out spin–orbit coupling."], "values": {"mean_surface_energy_J_per_m2": 1.12, "work_function_eV": [4.47, 4.83], "mean_tensile_surface_stress_averaged_over_directions_N_per_m": 2.1, "outer_atoms_move_out_from_slab_middle_A": [{"Au": -0.01, "In": 0.11}, {"Au": -0.01, "Pd": -0.19}]}, "structure": {"cell": {"a": 4.073, "c": 4.21}, "sites": [["Au", "2e", 0, 0.5, 0.5], ["Pd", "1a", 0, 0, 0], ["In", "1c", 0.5, 0.5, 0]], "relaxed_in": "r²SCAN", "starting_structure": "a calculated one from the Alexandria database", "slab": {"atoms": 16, "thickness_A": 16.3, "surface_cell": {"a": 4.07, "b": 4.21, "gamma": 90.0}}}, "ground_state": {"method": "r²SCAN", "program": "dft", "energy_above_hull_meV_per_atom": 2, "magnetic_order": "none"}, "notes_on_the_results": {"notes": ["Another cut of this face gives 1.1 J/m²."]}, "run_times": {"this_property": ["The learned potential PET-OMat, first guess at the structure, which DFT may not use (4 atoms): 9 s on 4 vCPUs (AMD EPYC).", "The learned potential PET-OMat, screening and relaxations of candidate slabs, 3 runs (at most 112 atoms): from 33 s (1 face) to 89 s (13 faces) on 16 vCPUs (AMD EPYC), summing to 2.6 min.", "r²SCAN relaxation in a fixed cell, 4 runs (cell with vacuum): from 28 s (32 atoms, 49 k-points, 5 steps) to 70 s (28 atoms, 49 k-points, 4 steps) on 16 vCPUs, summing to 3.1 min.", "r²SCAN single point, 4 runs: from 16 s (8 atoms, 1,600 k-points) to 40 s (16 atoms, 182 k-points, cell with vacuum) on 16 vCPUs, summing to 1.9 min.", "r²SCAN single point, 4 runs: from 19 s (4 atoms, 3,136 k-points) to 98 s (4 atoms, 2,800 k-points) on 4 vCPUs (Intel Xeon), summing to 4.0 min.", "Together these used 2.3 vCPU-hours.", "These runs were for 4 cuts of its faces together."]}}